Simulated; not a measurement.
{"material": "Cmcm TaB(111) on Cmcm ScGe₂(001)", "family": "joints between two conductors", "design": {"substrate": "ScGe2", "film": "TaB", "fit": 1}, "method": "One abrupt interface between two stoichiometric slabs in vacuum, at 0 K, with the film strained to the substrate. Each crystal was relaxed beforehand in r²SCAN+rVV10 in VASP. The learned potential PET-MAD ranked its faces and endings, and with D3 chose the arrangement, and but for a ferromagnet set the film's thinning and inner displacements and each slab's far face, which DFT holds as they are. r²SCAN+rVV10 in our DFT code (PAW, 480 eV, dipole correction) relaxed up to 6 Å on each side of the interface, and the same atoms of each slab alone, for up to three pairs of endings. The values are those of the pair with the highest work of separation less what its two cuts cost in the potential.", "check_against_measurements": {"summary": "The works were compared with published values for 30 pairs. The 6 pairs of solid elements, whose values rest on estimated surface energies, were 0.27 J/m² off (root mean square), but the 24 of a metal on a carbide, nitride or boride, mostly measured as liquid drops and then raised by 28% (the median by which the solid metals' calculated surface energies exceed their liquids' measured surface tensions), were 1.3 J/m² too high on average, and their differences hardly beat predicting none (1.15 against 1.26 J/m²). The work functions of 41 faces, nearly all of elements, were 0.31 eV off, and 0.11 eV too low on average. Works between other compounds, and the distance, are unchecked. About a fifth of the library was added after this comparison: most of its magnets, ordered alloys and semimetals, every crystal of over 24 atoms, and those with Pr, Nd or a noble gas.", "properties": {"work of separation": {"bar": "missed, with an error in a change of 1.18 J/m², against a bar of 0.45 and 1.44 for predicting no change", "least_change_taken_as_resolved": "1.45 J/m²"}, "contact potential": {"bar": "missed, with an error in a change of 0.41 eV, against a bar of 0.30 and 0.82 for predicting no change", "least_change_taken_as_resolved": "0.45 eV"}}}, "warnings": ["Nothing tests whether the two crystals would react, or whether this interface could be grown. Other faces, endings or oxygen contents can give very different values."], "substrate": {"formula": "ScGe2", "space_group": "Cmcm", "lattice_lengths_A": [3.868, 14.955, 3.777], "face": "(001)", "cells_in_the_ending": 1, "outer_planes_before_relaxing": "ScGe₂, ScGe₂ at 1.9 Å", "bare_work_function_eV": 4.25}, "film": {"formula": "TaB", "space_group": "Cmcm", "lattice_lengths_A": [3.273, 8.664, 3.15], "face": "(111)", "cells_in_the_ending": 1, "outer_planes_before_relaxing": "TaB, TaB at 0.7 Å, TaB at 2.3 Å, TaB at 2.9 Å", "bare_work_function_eV": 4.52}, "fit": "4 cells of TaB(111) on 3 of ScGe₂(001), with [10-1] along [310], in 86.8 Å² and 159 atoms; the film is strained by +4.3% and +2.3% in the plane and −1.0% along its normal", "values": {"work_of_separation_J_per_m2": 3.18, "shortest_distance_across_A": 2.07, "contact_potential_eV": 0.27}, "standard_errors": {}, "definitions": {"work_of_separation_J_per_m2": "The energy to part the interface into two relaxed slabs, with the film still strained.", "shortest_distance_across_A": "The shortest distance between an atom of the substrate and one of the film.", "contact_potential_eV": "The film's work function less the substrate's, on the bare faces that join."}, "search": ["the learned potential PET-MAD, with D3's dispersion, relaxed 32 placings, and has a work of separation of 3.53 J/m² for this one", "ScGe₂ ends, before relaxing and in one cell of its face, in ScGe₂, ScGe₂ at 1.9 Å", "TaB ends, before relaxing and in one cell of its face, in TaB, TaB at 0.7 Å, TaB at 2.3 Å, TaB at 2.9 Å"], "other_endings": [], "bonding": "shortest distance across 2.07 Å (B–Ge, the film's atom first); contacts within 1.17 times their covalent radii and 0.7 Å of both atoms' shortest: B–Ge 3.5 per nm² at 2.07–2.27 Å, B–Sc 4.6 per nm² at 2.33–2.63 Å, Ta–Ge 11.5 per nm² at 2.55–3.13 Å, Ta–Sc 3.5 per nm² at 2.89–3.15 Å", "structure": {"cell_A": [[5.802, 7.477, 0.0], [-5.802, 7.477, 0.0], [0.0, 0.0, 38.4]], "symbols": "Sc Ge Ge Sc Ge Ge Sc Ge Ge Sc Ge Ge Sc Ge Ge Sc Ge Ge Sc Ge Ge Sc Ge Ge Sc Ge Ge Sc Ge Ge Sc Ge Ge Sc Ge Ge Sc Ge Ge Sc Ge Ge Sc Ge Ge Sc Ge Ge Sc Ge Ge Sc Ge Ge Sc Ge Ge Sc Ge Ge Sc Ge Ge B Ta Ta B B Ta Ta B B Ta Ta B B Ta Ta B B Ta Ta B B Ta Ta B B Ta Ta B B Ta Ta B B Ta Ta B B Ta Ta B B Ta Ta B B Ta Ta B B Ta Ta B B Ta Ta B B Ta Ta B B Ta Ta B B Ta Ta B B Ta Ta B B Ta Ta B B Ta Ta B B Ta Ta B B Ta Ta B B Ta Ta B B Ta Ta B", "substrate_atoms": 63, "positions_from_the_learned_potential_A": [[1.94, 9.0, 6.91], [-3.87, 6.91, 6.69], [0.01, 11.12, 7.01], [0.0, 13.47, 8.72], [0.0, 8.27, 8.78], [1.94, 11.28, 8.68], [1.94, 9.04, 10.7], [-3.87, 6.62, 10.69], [0.0, 11.22, 10.72], [-0.0, 13.42, 12.57], [0.0, 8.32, 12.57], [1.93, 11.24, 12.57], [1.96, 9.0, 14.49], [-3.91, 6.61, 14.48], [0.04, 11.18, 14.42], [-0.01, 13.33, 16.46], [0.04, 8.36, 16.47], [1.95, 11.17, 16.37], [2.31, 8.37, 18.39], [-4.27, 6.87, 18.56], [0.29, 11.04, 18.35], [-1.93, 9.0, 6.91], [3.87, 6.91, 6.69], [1.94, 3.64, 7.01], [1.94, 5.99, 8.72], [-3.87, 8.27, 8.78], [-1.93, 11.28, 8.68], [-1.93, 9.04, 10.7], [3.87, 6.62, 10.69], [1.94, 3.74, 10.72], [1.93, 5.94, 12.57], [-3.87, 8.32, 12.57], [-1.93, 11.24, 12.57], [-1.92, 8.97, 14.46], [3.92, 6.62, 14.44], [1.99, 3.72, 14.41], [1.94, 5.99, 16.19], [-3.85, 8.26, 16.35], [-1.92, 11.2, 16.21], [-2.08, 9.25, 18.28], [3.64, 5.64, 18.46], [1.9, 3.79, 17.78], [0.0, 1.52, 6.91], [0.0, 6.91, 6.69], [-1.92, 3.64, 7.01], [-1.93, 5.99, 8.72], [3.87, 8.27, 8.78], [0.01, 3.81, 8.68], [0.0, 1.56, 10.7], [-0.0, 6.62, 10.69], [-1.93, 3.74, 10.72], [-1.93, 5.94, 12.57], [3.87, 8.32, 12.57], [-0.0, 3.76, 12.57], [0.0, 1.57, 14.48], [-0.06, 6.7, 14.51], [-1.95, 3.74, 14.41], [-2.08, 5.98, 16.47], [3.95, 8.18, 16.33], [-0.15, 3.92, 16.37], [0.02, 1.73, 18.07], [-0.38, 6.99, 18.53], [-2.1, 3.76, 18.23], [1.33, 11.27, 31.71], [3.75, 7.9, 31.55], [-2.04, 3.44, 31.14], [1.73, 9.51, 31.15], [-2.43, 5.3, 29.62], [1.34, 11.36, 29.41], [2.83, 8.74, 29.01], [-2.1, 3.58, 28.81], [2.45, 10.6, 27.45], [-2.49, 5.45, 27.26], [-1.0, 2.83, 26.82], [2.77, 8.89, 26.63], [-1.39, 4.69, 25.29], [2.38, 10.75, 25.1], [3.87, 8.14, 24.66], [-1.08, 3.0, 24.47], [3.48, 10.02, 23.1], [-1.45, 4.84, 22.89], [1.49, 11.55, 22.47], [3.8, 8.31, 22.3], [-0.3, 4.08, 20.92], [3.45, 10.14, 20.7], [0.48, 9.36, 20.38], [1.46, 11.71, 20.19], [-1.57, 7.53, 31.71], [0.85, 4.17, 31.55], [0.87, 7.18, 31.14], [-1.17, 5.77, 31.15], [0.47, 9.04, 29.62], [-1.56, 7.63, 29.41], [-0.07, 5.0, 29.01], [0.8, 7.32, 28.81], [-0.45, 6.86, 27.45], [0.42, 9.19, 27.26], [1.9, 6.57, 26.82], [-0.13, 5.15, 26.63], [1.51, 8.43, 25.29], [-0.52, 7.01, 25.1], [0.97, 4.39, 24.67], [1.84, 6.72, 24.48], [0.58, 6.26, 23.14], [1.45, 8.59, 22.93], [-1.42, 7.81, 22.5], [0.91, 4.54, 22.33], [2.55, 7.89, 20.92], [0.55, 6.39, 20.84], [-2.37, 5.69, 20.19], [-1.45, 8.0, 20.26], [-0.12, 1.92, 31.71], [-3.5, 6.03, 31.55], [-3.49, 9.05, 31.14], [-5.52, 7.64, 31.15], [1.92, 3.44, 29.62], [-0.11, 2.02, 29.41], [-4.42, 6.87, 29.01], [-3.55, 9.19, 28.81], [-4.81, 8.73, 27.45], [1.87, 3.58, 27.26], [-2.45, 8.44, 26.82], [-4.48, 7.02, 26.63], [-2.84, 10.3, 25.29], [0.93, 1.41, 25.1], [-3.38, 6.26, 24.65], [-2.52, 8.58, 24.47], [-3.78, 8.13, 23.11], [-2.89, 10.44, 22.92], [0.04, 2.21, 22.55], [-3.43, 6.39, 22.27], [-1.87, 9.67, 20.87], [-3.87, 8.27, 20.78], [4.89, 7.48, 20.36], [0.06, 2.36, 20.34], [2.78, 5.66, 31.71], [-0.6, 9.77, 31.55], [-0.58, 12.79, 31.14], [-2.62, 11.38, 31.15], [4.82, 7.17, 29.62], [2.79, 5.76, 29.41], [-1.52, 10.61, 29.01], [-0.65, 12.93, 28.81], [-1.9, 12.47, 27.45], [4.77, 7.32, 27.26], [0.45, 12.17, 26.82], [-1.58, 10.76, 26.63], [0.06, 14.04, 25.29], [3.83, 5.14, 25.1], [-0.48, 10.0, 24.65], [0.39, 12.32, 24.46], [-0.87, 11.87, 23.1], [0.01, 14.18, 22.9], [2.94, 5.96, 22.51], [-0.55, 10.15, 22.29], [1.1, 13.38, 20.89], [-0.97, 11.97, 20.72], [1.99, 3.77, 20.35], [2.84, 6.25, 20.27]], "relaxed_positions_A": [[1.94, 9.0, 6.91], [-3.87, 6.91, 6.69], [0.01, 11.12, 7.01], [0.0, 13.47, 8.72], [0.0, 8.27, 8.78], [1.94, 11.28, 8.68], [1.94, 9.04, 10.7], [-3.87, 6.62, 10.69], [0.0, 11.22, 10.72], [0.0, 13.42, 12.57], [0.0, 8.32, 12.57], [1.93, 11.24, 12.57], [1.93, 9.0, 14.5], [-3.9, 6.63, 14.49], [0.03, 11.16, 14.41], [-0.02, 13.36, 16.44], [0.03, 8.33, 16.45], [1.94, 11.24, 16.39], [2.31, 8.38, 18.38], [-4.21, 6.93, 18.54], [0.33, 11.03, 18.37], [-1.93, 9.0, 6.91], [3.87, 6.91, 6.69], [1.94, 3.64, 7.01], [1.94, 5.99, 8.72], [-3.87, 8.27, 8.78], [-1.93, 11.28, 8.68], [-1.93, 9.04, 10.7], [3.87, 6.62, 10.69], [1.94, 3.74, 10.72], [1.93, 5.94, 12.57], [-3.87, 8.32, 12.57], [-1.93, 11.24, 12.57], [-1.92, 8.97, 14.46], [3.92, 6.66, 14.44], [1.97, 3.71, 14.39], [1.97, 5.97, 16.17], [-3.84, 8.31, 16.35], [-1.93, 11.2, 16.18], [-2.04, 9.25, 18.28], [3.71, 5.62, 18.49], [1.89, 3.8, 17.79], [0.0, 1.52, 6.91], [0.0, 6.91, 6.69], [-1.92, 3.64, 7.01], [-1.93, 5.99, 8.72], [3.87, 8.27, 8.78], [0.01, 3.81, 8.68], [0.0, 1.56, 10.7], [-0.0, 6.62, 10.69], [-1.93, 3.74, 10.72], [-1.93, 5.94, 12.57], [3.87, 8.32, 12.57], [0.0, 3.76, 12.57], [0.02, 1.57, 14.5], [-0.07, 6.66, 14.5], [-1.94, 3.7, 14.42], [-2.07, 5.98, 16.49], [3.93, 8.24, 16.32], [-0.16, 3.93, 16.38], [0.02, 1.74, 18.1], [-0.36, 7.0, 18.56], [-2.11, 3.73, 18.25], [1.34, 11.26, 31.74], [3.76, 7.89, 31.57], [-2.02, 3.43, 31.16], [1.74, 9.5, 31.17], [-2.42, 5.29, 29.65], [1.35, 11.35, 29.43], [2.84, 8.73, 29.04], [-2.09, 3.56, 28.84], [2.46, 10.59, 27.48], [-2.47, 5.43, 27.29], [-0.99, 2.81, 26.85], [2.78, 8.88, 26.66], [-1.38, 4.68, 25.31], [2.39, 10.74, 25.12], [3.88, 8.13, 24.69], [-1.07, 2.99, 24.5], [3.5, 10.01, 23.12], [-1.43, 4.84, 22.91], [1.52, 11.56, 22.49], [3.82, 8.31, 22.34], [-0.27, 4.1, 20.92], [3.48, 10.13, 20.72], [0.51, 9.38, 20.42], [1.47, 11.71, 20.21], [-1.56, 7.52, 31.74], [0.86, 4.15, 31.57], [0.88, 7.17, 31.16], [-1.16, 5.76, 31.17], [0.48, 9.03, 29.65], [-1.55, 7.61, 29.43], [-0.06, 4.99, 29.04], [0.81, 7.3, 28.84], [-0.44, 6.85, 27.48], [0.43, 9.17, 27.29], [1.91, 6.55, 26.85], [-0.12, 5.14, 26.66], [1.52, 8.42, 25.31], [-0.51, 7.0, 25.12], [0.99, 4.39, 24.7], [1.85, 6.71, 24.5], [0.6, 6.25, 23.17], [1.48, 8.59, 22.96], [-1.39, 7.82, 22.51], [0.93, 4.55, 22.36], [2.59, 7.88, 20.92], [0.57, 6.38, 20.86], [-2.33, 5.71, 20.2], [-1.43, 8.01, 20.25], [-0.11, 1.91, 31.74], [-3.49, 6.02, 31.57], [-3.48, 9.03, 31.16], [-5.51, 7.63, 31.17], [1.93, 3.42, 29.65], [-0.1, 2.0, 29.43], [-4.41, 6.86, 29.04], [-3.54, 9.17, 28.84], [-4.79, 8.72, 27.48], [1.88, 3.56, 27.29], [-2.44, 8.42, 26.85], [-4.47, 7.01, 26.66], [-2.83, 10.28, 25.31], [0.94, 1.39, 25.12], [-3.36, 6.25, 24.67], [-2.5, 8.57, 24.49], [-3.76, 8.12, 23.13], [-2.88, 10.45, 22.94], [0.06, 2.22, 22.56], [-3.41, 6.39, 22.28], [-1.86, 9.68, 20.87], [-3.85, 8.27, 20.8], [4.94, 7.49, 20.4], [0.07, 2.36, 20.35], [2.79, 5.65, 31.74], [-0.59, 9.76, 31.57], [-0.57, 12.77, 31.16], [-2.61, 11.37, 31.17], [4.83, 7.16, 29.65], [2.8, 5.74, 29.43], [-1.51, 10.6, 29.04], [-0.64, 12.91, 28.84], [-1.89, 12.46, 27.48], [4.78, 7.3, 27.29], [0.46, 12.16, 26.85], [-1.57, 10.74, 26.66], [0.07, 14.02, 25.31], [3.84, 5.13, 25.12], [-0.47, 9.99, 24.68], [0.4, 12.31, 24.48], [-0.85, 11.86, 23.11], [0.02, 14.18, 22.92], [2.96, 5.96, 22.53], [-0.52, 10.16, 22.33], [1.12, 13.4, 20.91], [-0.94, 11.98, 20.75], [2.01, 3.77, 20.36], [2.88, 6.23, 20.29]], "largest_force_eV_per_A": 0.018}, "run_times": ["structure search with the learned potential PET-MAD and D3 (159 atoms): 232 s on 16 vCPUs (AMD EPYC).", "r²SCAN+rVV10 relaxation of a slab in our DFT code, 3 runs (63 to 159 atoms): 34 to 290 s each on 16 vCPUs (AMD EPYC).", "r²SCAN+rVV10 single point of a slab in our DFT code, 3 runs (63 to 159 atoms): 57 to 346 s each on 16 vCPUs (AMD EPYC, Intel Xeon)."]}